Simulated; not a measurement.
{"formula": "K3NaRu2O8", "space_group": "C2/c", "property": "refractive index and optical absorption", "method": {"name": "r²SCAN by independent particles, moved to HSE06's gap, without excitons, local fields, phonons or spin–orbit coupling", "program": "dft", "known_error": "We have no test on magnets, and in our tests on 54 other crystals with direct gaps over 1.2 eV, it missed the refractive index measured below the gap by 3% on average."}, "notes": ["The onsets share the error of HSE06's gap. In our one test on a magnet of a 4d or 5d metal HSE06's gap was about 2 eV wider than the measured one, and in 44 magnetic insulators of 3d metals it missed by 0.7 eV on average.", "The remaining notes are on the crystal's structure and ground state.", "r²SCAN can choose the wrong magnetic order, or give one to a crystal that really has none."], "caution": "Some of these results are doubtful; see the notes after them.", "structure": {"cell": {"a": 10.244, "b": 5.958, "c": 15.145, "beta": 91.42}, "sites": [["K", "4e", 0, 0.0672, 0.25], ["K", "8f", 0.1706, 0.4705, 0.9188], ["Na", "4a", 0, 0, 0], ["Ru", "8f", 0.1648, 0.4749, 0.6427], ["O", "8f", 0.0677, 0.2336, 0.6234], ["O", "8f", 0.0836, 0.305, 0.0824], ["O", "8f", 0.1818, 0.4316, 0.2521], ["O", "8f", 0.1851, 0.0481, 0.4128]], "relaxed_in": "r²SCAN", "starting_structure": "a calculated one from the Materials Project"}, "values": {"refractive_index_at_long_wavelengths": 1.91, "electronic_permittivity": 3.65, "refractive_index_at_589_nm": 2.0, "refractive_index_at_589_nm_by_polarisation": {"nearly perpendicular to the bc plane": 1.99, "along b": 2.0, "at 7° from c": 2.03}, "birefringence_at_long_wavelengths": 0.043, "birefringence_at_589_nm": 0.043, "abbe_number": null, "onset_of_direct_absorption_at_1_per_μm_eV": 2.68, "onset_above_band_gap_eV": 0.09, "onset_of_direct_absorption_at_10_per_μm_eV": 2.81, "direct_absorption_at_589_nm_per_μm": 0, "efficiency_of_an_ideal_solar_cell_0.5_μm_thick_by_direct_absorption_percent": 7.5}, "ground_state": {"method": "r²SCAN", "program": "dft", "energy_above_hull_meV_per_atom": 21, "magnetic_order": "antiferromagnetic"}, "notes_on_the_results": {"notes": ["Every transition is moved up by 1.33 eV, which makes the least direct gap 2.59 eV, as in HSE06. That is also its band gap, to within 0.02 eV.", "The transition across r²SCAN's least direct gap is forbidden or nearly so: its Kane energy 2|p|²/m is under 0.01 eV. The first transition at that point whose mean Kane energy is 1 eV or more lies 2.29 eV higher.", "The polarisations' onsets lie close together: their spread, from where one reaches 1 per μm to where all do, is 0.02 eV.", "Up to 10 eV, the mean ε₂, smoothed, has 7 peaks, of which the lowest in energy and the most prominent are 1.5 at 2.9 eV, 4.6 at 4.8 eV, 5.2 at 6.5 eV and 4.7 at 8.0 eV.", "The mean index rises by 0.1386 from 656 to 486 nm, for an Abbe number of 7.2, which doesn't count, since the crystal absorbs at or near those wavelengths.", "Sunlight (AM1.5G) offers 5.2 mA/cm² above the band gap of 2.59 eV, of which a film 500 nm thick on a mirror, with no reflection at its front, absorbs 3.6. With only the radiative loss of a perfect absorber with that gap, a film's efficiency would be 7.5%. That is as uncertain as the absorption near the edge.", "The shift exceeds the gap that it corrects, so the strength of the absorption near the edge is uncertain. Where that absorption is strong, the index is uncertain too, even at long wavelengths. In a magnet one shift for all transitions is crude, and those within an ion's own shell, which colour many such crystals, are missing.", "The remaining notes are on the crystal's structure and ground state.", "Without a U, the gap in r²SCAN of a compound with moments on an open d shell can be several times too narrow.", "The ground state leaves out spin–orbit coupling, which is strong on Ru, and can change or remove the moments, and with them the order and any gap."]}, "run_times": {"this_property": ["HSE06 single point with band energies (56 atoms, 8 k-points, bands at 5 k-points, spin-polarised): 2.3 min on 32 vCPUs (AMD EPYC).", "r²SCAN single point with independent-particle optics, 2 runs (56 atoms, 48 k-points, spin-polarised): 3.1 min (1 k-point for the optics, 114 empty bands) and 71 min (227 empty bands) on 16 vCPUs (AMD EPYC).", "Together these used 21 vCPU-hours."]}}